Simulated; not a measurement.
{"formula": "HgTe", "space_group": "F-43m", "property": "the elastic constants, and the bulk, shear and Young's moduli", "method": {"name": "small strains, starting from the crystal as relaxed in r²SCAN+D3", "program": "our DFT code", "run_in": "r²SCAN+D3", "as_run": ["Our DFT code strained the relaxed crystal, in r²SCAN+D3."], "in_general": "The cell is strained slightly along each independent direction, its atoms are relaxed, and the elastic constants are read from the stresses, in the ground state's own method and magnetic order. The moduli are Hill's means for a dense polycrystal at 0 K. They say how a perfect crystal gives at first, and nothing of when it yields or breaks. Our DFT code, VASP or ABINIT gives the forces and stresses, and our own scripts fit the constants to them. Outside our DFT code they also relax the atoms, and they correct VASP's stress for its cutoff."}, "notes": ["Our DFT code strained the relaxed crystal, in r²SCAN+D3."], "values": {"bulk_modulus_in_GPa": 43, "shear_modulus_in_GPa": 14, "Young's_modulus_in_GPa": 37}, "structure": {"cell": {"a": 6.532}, "sites": [["Hg", "4a", 0, 0, 0], ["Te", "4c", 0.25, 0.25, 0.25]], "relaxed_in": "r²SCAN+D3", "starting_structure": "a measured one from the Crystallography Open Database"}, "notes_on_the_results": {"notes": ["Elastic constants in GPa (atoms relaxed under strains of about 2%): C₁₁ = 52.4, C₁₂ = 37.6, C₄₄ = 20.4.", "A polycrystal, by Hill's mean: bulk modulus 42.5 GPa, shear modulus 13.6 GPa, Young's modulus 36.8 GPa, Poisson's ratio 0.36."]}, "run_times": {"this_calculation": ["Our DFT code, r²SCAN+D3 relaxation in a fixed cell for the elastic constants, 2 runs (2 atoms, 18×18×18 k-mesh, 3 steps): 56 to 90 s each on 16 vCPUs (Intel Xeon)."]}}